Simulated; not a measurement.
{"formula": "CsK2BS3", "space_group": "Pmmn", "property": "effective masses", "method": {"name": "r²SCAN+rVV10 without spin–orbit coupling or phonons, as the bare bands' conductivity masses, averaged over each edge's carriers at 300 K", "program": "The DFT code and BoltzTraP2 26.3.1", "known_error": "In our tests against HSE06 with spin–orbit coupling, r²SCAN's mean masses were 8% off for the electrons of 12 semiconductors and 13% off for the holes of nine, which were mostly too light."}, "notes": ["A carrier's mass is the harmonic mean over directions.", "The distance to the next band is the least at one k-point, among the states within 0.1 eV of the edge.", "Coordinates of k are in the reciprocal axes of the conventional cell.", "The remaining notes are on the crystal's structure and ground state.", "The gap in r²SCAN+rVV10 is typically 20 to 30% too narrow, by our tests."], "values": {"electron_mass_mₑ": 0.52, "electron_masses_by_direction_mₑ": {"along c": 0.44, "along a": 0.54, "along b": 0.64}, "electron_density_of_states_mass_mₑ": 0.51, "effective_density_of_conduction_states_at_300_K_per_cm3": 9.2e+18, "conduction_bottom_at": "Γ", "distance_to_the_next_conduction_band_eV": 0.25, "hole_mass_mₑ": 1.8, "hole_masses_by_direction_mₑ": {"along a": 1.2, "along c": 1.5, "along b": 4.2}, "hole_density_of_states_mass_mₑ": 1.8, "effective_density_of_valence_states_at_300_K_per_cm3": 6e+19, "valence_top_at": "zone-boundary point k = (0, 0, 0.5)", "distance_to_the_next_valence_band_eV": 0.06}, "structure": {"origin_choice": 2, "cell": {"a": 7.397, "b": 7.825, "c": 7.376}, "sites": [["Cs", "2a", 0.25, 0.25, 0.0694], ["K", "4e", 0.25, 0.5273, 0.6141], ["B", "2b", 0.25, 0.75, 0.2014], ["S", "2b", 0.25, 0.75, 0.9552], ["S", "4f", 0.536, 0.25, 0.6723]], "relaxed_in": "r²SCAN+rVV10", "starting_structure": "a calculated one, made by putting other elements into a structure from the Materials Project or the Crystallography Open Database and relaxing it with the learned potential PET-OMat"}, "ground_state": {"method": "r²SCAN+rVV10", "program": "dft", "energy_above_hull_meV_per_atom": 43, "magnetic_order": "none"}, "run_times": {"this_property": ["r²SCAN+rVV10 single point with band energies, 4 runs (14 atoms, 3×3×3 k-mesh): from 8 s (bands at 25 k-points) to 63 s (bands at 35 k-points) on 4 vCPUs, summing to 1.8 min.", "r²SCAN+rVV10 single point with band energies, 2 runs (14 atoms, 3×3×3 k-mesh, bands at 320 k-points): 11 to 18 s each on 16 vCPUs.", "BoltzTraP2, band interpolation and Boltzmann transport (14 atoms, 4 bands, 321 irreducible k-points): 8 s on 4 vCPUs (AMD EPYC).", "Together these used 15 vCPU-minutes."]}}